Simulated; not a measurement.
{"formula": "BaZnF4", "space_group": "Cmc2_1", "property": "spin–orbit splittings at the band edges", "method": {"name": "r²SCAN with spin–orbit coupling", "program": "dft", "known_error": "In our tests on 11 semiconductors with no atom heavier than tellurium, r²SCAN's split-off energies were typically 5% under the measured ones (in Carrier and Wei, arXiv:cond-mat/0403409), while its gaps are usually too narrow, and its spin splittings have had only one test against measurement (Sakano et al., arXiv:1205.3005)."}, "notes": ["The bands, and so the gap, were made self-consistent with spin–orbit coupling, with no atom moved.", "Coordinates of k are in the reciprocal axes of the conventional cell.", "The remaining notes are on the crystal's structure and ground state.", "The gap of a halide in r²SCAN is typically 25 to 35% too narrow, by our tests."], "values": {"r²SCAN_gap_without_the_coupling_eV": 5.44, "r²SCAN_gap_with_the_coupling_eV": 5.43, "valence_top_at": "near k = (0.19, 0, 0)", "conduction_bottom_at": "Γ", "valence_spin_splitting_meV": 0, "conduction_spin_splitting_meV": 0, "conduction_spin_splitting_coefficient_α_eV_Å": "under 0.05"}, "structure": {"cell": {"a": 4.212, "b": 14.5, "c": 5.822}, "sites": [["Ba", "4a", 0, 0.1464, 0], ["Zn", "4a", 0, 0.4121, 0.0375], ["F", "4a", 0, 0.0779, 0.5483], ["F", "4a", 0, 0.3012, 0.2396], ["F", "4a", 0, 0.3311, 0.7672], ["F", "4a", 0, 0.4718, 0.3612]], "relaxed_in": "r²SCAN", "starting_structure": "a measured one from the Crystallography Open Database"}, "ground_state": {"method": "r²SCAN", "program": "dft", "energy_above_hull_meV_per_atom": 2, "magnetic_order": "none"}, "notes_on_the_results": {"notes": ["Without the coupling, neither edge is a threefold level that lies clear of the other bands, so no split-off energy is given.", "Spins at the valence edge: the band's two branches lie within 1 meV of each other. The edge is a valley away from the k-points at which time reversal makes them meet, so it has no Rashba coefficient.", "Spins at the conduction edge: the band's two branches lie within 1 meV of each other. Near Γ they have no splitting that is linear in k, or one with a coefficient under 0.05 eV Å."]}, "run_times": {"this_property": ["r²SCAN+SOC single point with band energies (12 atoms, 48 k-points, with a search for the band edges): 1.7 min on 16 vCPUs (AMD EPYC)."]}}